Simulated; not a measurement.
{"formula": "SrRhPdGa2", "space_group": "I-4m2", "property": "orbital make-up of the electronic states", "method": {"name": "r²SCAN, with Löwdin's projections of the states", "program": "our DFT code", "known_error": "In our tests on 61 crystals, our DFT code and VASP agreed within 0.05 eV on a centre and 1 point on a share nine times in ten, but another choice of orbitals often changes a share by 10 to 60% of itself, and typically moves a centre by 0.1 eV, or by 0.3 for an early metal's d and 0.7 for a metal's p."}, "notes": ["Our DFT code projects the states on free atoms' orbitals, made orthogonal by Löwdin's method, and our own script averages over energy, so counts and shares are approximate.", "A shell's centre is the mean energy of the middle 80% of its filled states, over all its element's atoms, and its marks are the means around their 10% and 90% points. Its count includes its share of the bonds, so a formally empty shell has one too.", "Energies are from the Fermi level, and states are counted down to −12 eV, or −17 for Ga 4s and Ga 4p. A shell may have gaps between its marks, so its centre is a mean and needn't be a level. Weight in a distant band can pull a mark far out, and the centre too.", "Densities of states are of both spins, and are converged to about 5%, except beside narrow peaks and in dips. Those at the Fermi level are averaged over about 0.1 eV, so beside a steep edge they take in its tail.", "The rest of the states lies in shells that aren't named, such as most elements' outer s, or in no orbital, as between the atoms. Most metals' empty p shells aren't projected on, so their neighbours' counts and shares take in part of that weight.", "The empty d shell of Sr is projected on for the shares, and not for the counts.", "The d shell of Sr is wide enough to take in part of the neighbours' states, so its weight at the Fermi level can be too high."], "values": {"filled_shells": {"Rh 4d": {"electrons_per_atom": 8.5, "centre_eV": -2.38, "lower_mark_eV": -4.2, "upper_mark_eV": -1.3}, "Pd 4d": {"electrons_per_atom": 9.3, "centre_eV": -3.54, "lower_mark_eV": -4.8, "upper_mark_eV": -2.1}, "Ga 4s": {"electrons_per_atom": 1.3, "centre_eV": -6.56, "lower_mark_eV": -8.1, "upper_mark_eV": -1.9}, "Ga 4p": {"electrons_per_atom": 2.3, "centre_eV": -2.7, "lower_mark_eV": -5.3, "upper_mark_eV": -0.5}}, "states_at_the_fermi_level_per_eV_per_atom": 0.38, "mean_states_per_eV_per_atom_in_ranges_from_the_fermi_level": {"−1.5 to 0 eV": 0.4, "−0.3 to 0 eV": 0.45, "0 to 0.3 eV": 0.36, "0 to 1.5 eV": 0.5}, "shares_at_the_fermi_level_percent": {"Ga 4p": 43, "Sr 4d": 20, "Rh 4d": 19, "Pd 4d": 6, "Ga 4s": 6, "the rest": 7}, "states_at_the_fermi_level_per_eV_per_atom_of_its_element": {"Sr 4d": 0.37, "Rh 4d": 0.36, "Pd 4d": 0.11, "Ga 4s": 0.053, "Ga 4p": 0.41}}, "structure": {"cell": {"a": 4.252, "c": 10.811}, "sites": [["Sr", "2a", 0, 0, 0], ["Rh", "2c", 0, 0.5, 0.25], ["Pd", "2d", 0, 0.5, 0.75], ["Ga", "4e", 0, 0, 0.3689]], "relaxed_in": "r²SCAN", "starting_structure": "a calculated one from the Alexandria database"}, "ground_state": {"method": "r²SCAN", "program": "our DFT code", "energy_above_hull_meV_per_atom": 20, "magnetic_order": "none"}, "notes_on_the_results": {"notes": ["Within 1.5 eV of the Fermi level the density of states, per eV and atom and averaged over about 0.1 eV, is highest (1.01) at the lower end of that range. Within 1.5 eV of the Fermi level it is lowest (0.20) at −0.60 eV."]}, "run_times": {"this_property": ["Our DFT code, r²SCAN single point with density of states, 2 runs (5 atoms, 9×9×9 k-mesh, 17×17×17 k-mesh for the density of states): 76 to 78 s each on 4 vCPUs (AMD EPYC).", "Of these, the runs added for the analysis of the shells (methods run: r²SCAN) used 5.1 vCPU-minutes.", "Of these, the runs added for the analysis of the Fermi level (methods run: r²SCAN) used 5.2 vCPU-minutes.", "A calculation may also rest on runs that weren't added for it."]}}